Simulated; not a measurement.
{"conductor": "Al3Zr (D023)", "space_group": "I4/mmm (139)", "shape": "a free-standing wire along [100]", "atoms_in_the_bare_cut's_repeat": "Al18Zr6", "nominal_diameter_nm_at_r²SCAN's_lattice": 1.15, "series": ["The wires of Al3Zr (D023) along [100]", "Conductors' bare wires of about 1.25 nm in diameter"], "about": "The ballistic conductance counts the channels that are open along the current, with the atoms at rest. It's the most that this perfect periodic structure could pass, with ideal contacts, and isn't a resistivity: a real line conducts far less once it's longer than a mean free path, and roughness can scatter its surface's states most.", "method": "Plane-wave PAW DFT in VASP, in r²SCAN, PBEsol, RPBE and PBEsol+SOC, at 450 eV, with the datasets Al and Zr_sv, about 11 Å of vacuum and no dipole correction. The structure is r²SCAN's, and in PBEsol and RPBE it's scaled evenly to that method's own bulk volume, without being relaxed again. PBEsol+SOC adds spin–orbit coupling to PBEsol's converged potential, without further self-consistency. The self-consistent run, which gives the work function, has a Gaussian smearing of 0.06 eV, and k-points that span 60 Å or more. In its fixed potential we took the bands and their slopes at 48 k-points in r²SCAN, on a mesh that is 3 times as fine near the Fermi level. Our own script then continued each level linearly across its cell of that mesh, found the chemical potential at 300 K, and averaged the number of open channels over the electrons' energies. The bulk's values are calculated likewise, along the same direction. The nominal diameter and cross-section are those of a cylinder that holds the conductor's atoms at the bulk's mean volume for an atom. The excess energy is at 0 K, over as much of the bulk crystal as its atoms make. 1 fΩ m² is 10⁻¹⁵ Ω m², and one quantum is 77.5 µS.", "structure_found_by": "Of the round cuts of about this diameter through the crystal, we took the one that breaks the fewest bonds for its girth and keeps near the formula, by a count of bonds and not by DFT. It keeps r²SCAN's bulk lattice along its axis, in the shortest repeat. PBEsol relaxed all its atoms, both as cut and from a shaken start with no symmetry. The shaken one ended no lower, to within 8 meV, so r²SCAN then relaxed the other. Longer repeats and other packings weren't searched, so it needn't be the lowest form, and a real wire might reconstruct or break up. r²SCAN's relaxation has 0.1 eV of smearing, and k-points that span 80 Å or more. With those it also tried a start with parallel moments and one with mixed signs. Moments lowered it, but were all under 0.1 μB once it had relaxed again. r²SCAN's final run at that structure had no spin and a conductance along [100] of 0.281 per fΩ m². Another start ended 12 meV lower, with a largest moment of 0.14 μB and a conductance along [100] of 0.216 per fΩ m². On k-points that span 150 Å, a new start gained 10.1 meV at best. We then relaxed it once more, from that other start, with those k-points and the final run's smearing, and with each stage taking the last one's density. It then lay 12 meV below the first of those two states. The results are all at this last structure, where the other methods start from its moments, and take a start from larger ones only if it ends over 3 meV lower. Another magnetic order may be lower still.", "tests": "Our sums gave free electrons' exact conductance within 1% in one, two and three dimensions, but they can miscount at a node or a small gap, usually upwards, unless the mesh there is very fine. Several metals' bulk conductances are within about 1% of those that a second code, our DFT code, gave by another method, and CoSi's and CuAl2's within 3%. A finer mesh moved most tested bulks' by at most about 1%. In six wires, of Cu, Ru, Mo, NiAl, CoSi and NbAs, a cutoff of 600 eV, 5 Å more vacuum or denser k-points in the self-consistent run moved r²SCAN's conductance by at most 1.3%, its excess energy by 0.2% and its work function by 0.09 eV (2%). Two other settings matter more. ", "lab_check": "The conductance hasn't been checked against measurements. The work functions missed our check, on 24 clean faces of ten elements, in films of 1.5 nm or more, against Derry, Kern and Worth's recommended values (as arXiv:1902.07811 quotes them). On average r²SCAN's were 0.28 eV (5.9%) off, PBEsol's 0.20 eV (4.2%) and RPBE's 0.41 eV (8.7%), mostly too low, where our mark was 5%. Their changes between faces were 38 to 43% off, against a mark of 35%, though about 89% had the right sign.", "doubts": ["Some of these results are doubtful; see the notes after them."], "results": {"r²SCAN": {"ballistic_conductance_along": {"[100]": {"in_quanta_of_2e2_over_h": 2.81, "per_area_of_the_cross_section_per_fOhm_m2": 0.211, "the_bulk's_per_fOhm_m2": 0.435, "over_the_bulk's": 0.484, "quanta_with_the_chemical_potential_shifted_by_eV": {"-0.2": 3.7, "-0.1": 2.96, "+0.1": 4.07, "+0.2": 4.76}, "percent_in_the_up_spin": 53, "conductivity_over_the_bulk's_if_all_states_had_one_lifetime": 0.195}}, "density_of_states_at_the_chemical_potential_per_eV_and_atom_of_the_conductor": 0.478, "the_bulk's_density_of_states": 0.238, "work_function_eV": 3.99, "excess_energy_eV_per_atom": 0.743, "excess_energy_per_nominal_surface_J_m2": 1.98, "moments_in_the_atoms'_spheres_muB": {"least": -0.01, "most": 0.14, "sum": 0.43}}, "PBEsol": {"lengths_scaled_by": 0.9977, "ballistic_conductance_along": {"[100]": {"in_quanta_of_2e2_over_h": 4.23, "per_area_of_the_cross_section_per_fOhm_m2": 0.319, "the_bulk's_per_fOhm_m2": 0.442, "over_the_bulk's": 0.723, "quanta_with_the_chemical_potential_shifted_by_eV": {"-0.2": 3.9, "-0.1": 2.76, "+0.1": 3.83, "+0.2": 4.76}, "conductivity_over_the_bulk's_if_all_states_had_one_lifetime": 0.234}}, "density_of_states_at_the_chemical_potential_per_eV_and_atom_of_the_conductor": 0.815, "the_bulk's_density_of_states": 0.256, "work_function_eV": 3.98, "excess_energy_eV_per_atom": 0.759, "excess_energy_per_nominal_surface_J_m2": 2.04, "moments_in_the_atoms'_spheres_muB": "none"}, "RPBE": {"lengths_scaled_by": 1.0113, "ballistic_conductance_along": {"[100]": {"in_quanta_of_2e2_over_h": 3.44, "per_area_of_the_cross_section_per_fOhm_m2": 0.252, "the_bulk's_per_fOhm_m2": 0.428, "over_the_bulk's": 0.59, "quanta_with_the_chemical_potential_shifted_by_eV": {"-0.2": 4.19, "-0.1": 2.85, "+0.1": 4.02, "+0.2": 4.48}, "percent_in_the_up_spin": 52, "conductivity_over_the_bulk's_if_all_states_had_one_lifetime": 0.214}}, "density_of_states_at_the_chemical_potential_per_eV_and_atom_of_the_conductor": 0.703, "the_bulk's_density_of_states": 0.261, "work_function_eV": 3.86, "excess_energy_eV_per_atom": 0.653, "excess_energy_per_nominal_surface_J_m2": 1.71, "moments_in_the_atoms'_spheres_muB": {"least": 0.0, "most": 0.08, "sum": 0.26}}, "PBEsol+SOC": {"lengths_scaled_by": 0.9977, "ballistic_conductance_along": {"[100]": {"in_quanta_of_2e2_over_h": 4.2, "per_area_of_the_cross_section_per_fOhm_m2": 0.317, "the_bulk's_per_fOhm_m2": 0.441, "over_the_bulk's": 0.718, "quanta_with_the_chemical_potential_shifted_by_eV": {"-0.2": 3.89, "-0.1": 2.75, "+0.1": 3.8, "+0.2": 4.78}, "conductivity_over_the_bulk's_if_all_states_had_one_lifetime": 0.233}}, "density_of_states_at_the_chemical_potential_per_eV_and_atom_of_the_conductor": 0.814, "the_bulk's_density_of_states": 0.256}}, "agreement_on_the_conductance_per_area": {"[100]": {"range_across_methods_as_percent_of_their_mean": 39, "it_is": "below the bulk's in every method"}}, "inside_the_wire": {"about": "In r²SCAN. The shares of the conductance along [100] weigh each state by its projections on the atoms' spheres, which favour d orbitals.", "a_bond_joins_atoms_of_the_ideal_cut_within_A": 3.4, "percent_of_the_bulk's_bonds_lost": 26, "mean_change_in_a_bond's_length_percent": -1.3, "widest_distance_across_between_nuclei_A": 10.6, "percent_of_atoms_that_lost_a_bond": 75, "percent_of_the_conductance_on_those": 76}, "structure_in_r²SCAN": {"repeat_A": [[3.998, 0.0, 0.0]], "currents'_directions": {"[100]": [1.0, 0.0, 0.0]}, "atoms_A": [["Al", 1.999, 4.892, 9.422], ["Zr", 0.0, 4.911, 11.407], ["Al", 0.0, 6.935, 9.399], ["Al", 1.999, 6.875, 11.476], ["Al", 0.0, 2.884, 9.418], ["Zr", 0.0, 4.923, 7.492], ["Al", 1.999, 2.852, 11.566], ["Al", 1.999, 6.972, 7.23], ["Al", 1.999, 8.966, 9.375], ["Al", 1.999, 4.857, 13.617], ["Zr", 0.0, 8.836, 11.445], ["Al", 1.999, 2.895, 7.216], ["Al", 0.0, 6.867, 13.567], ["Al", 0.0, 2.864, 13.531], ["Zr", 0.0, 8.927, 7.418], ["Al", 1.999, 0.839, 9.4], ["Zr", 0.0, 0.956, 11.373], ["Al", 1.999, 8.739, 13.447], ["Al", 1.999, 4.948, 5.234], ["Al", 0.0, 6.923, 5.302], ["Zr", 0.0, 1.004, 7.422], ["Al", 0.0, 11.026, 9.443], ["Al", 0.0, 2.984, 5.314], ["Al", 1.999, 10.922, 11.235]], "their_moments_muB": [0.0, 0.0, 0.0, 0.0, 0.0, 0.02, 0.0, 0.0, 0.0, 0.01, 0.13, 0.0, 0.0, 0.0, 0.06, 0.0, -0.01, 0.05, 0.0, 0.0, 0.14, 0.0, 0.01, 0.02]}, "notes_on_the_results": {"doubts": ["It has moments in r²SCAN, unlike the bulk in these runs. r²SCAN tends to overestimate a metal's moments, so they may be too large or spurious.", "The methods differ by over half on the largest moment, which is part of their spread.", "In r²SCAN two starts ended in different states of the spins, and this is the lowest that we found."]}, "run_times": ["r²SCAN relaxation of a bulk crystal, in VASP, 2 runs (8 atoms): 1,002 to 1,015 s each on 16 vCPUs (Intel Xeon).", "r²SCAN bands of a bulk crystal, in VASP (8 atoms): 2,958 s on 32 vCPUs (AMD EPYC).", "PBEsol relaxation of a bulk crystal, in VASP, 2 runs (8 atoms): 116 to 493 s each on 16 vCPUs (AMD EPYC).", "PBEsol bands of a bulk crystal, in VASP (8 atoms): 1,042 s on 32 vCPUs (Intel Xeon).", "RPBE relaxation of a bulk crystal, in VASP, 2 runs (8 atoms): 124 to 1,514 s each on 16 vCPUs (AMD EPYC, Intel Xeon).", "RPBE bands of a bulk crystal, in VASP (8 atoms): 1,830 s on 32 vCPUs (AMD EPYC).", "PBEsol bands with spin–orbit coupling of a bulk crystal, in VASP (8 atoms): 4,928 s on 32 vCPUs (Intel Xeon).", "PBEsol relaxation of a wire, in VASP, 2 runs (24 atoms): 188 to 195 s each on 32 vCPUs (AMD EPYC, Intel Xeon).", "r²SCAN relaxation of a wire, in VASP, 2 runs (24 atoms): 528 to 615 s each on 32 vCPUs (AMD EPYC).", "r²SCAN single point of a wire, in VASP, 7 runs (24 atoms): 509 to 1,660 s each on 32 vCPUs (AMD EPYC).", "r²SCAN bands of a wire, in VASP, 2 runs (24 atoms): 1,252 to 4,167 s each on 32 vCPUs (AMD EPYC).", "r²SCAN single point of a bulk crystal, in VASP (8 atoms): 1,244 s on 16 vCPUs (AMD EPYC).", "PBEsol bands of a wire, in VASP, 2 runs (24 atoms): 839 to 2,162 s each on 32 vCPUs (AMD EPYC).", "PBEsol single point of a bulk crystal, in VASP (8 atoms): 661 s on 16 vCPUs (AMD EPYC).", "RPBE bands of a wire, in VASP, 2 runs (24 atoms): 530 to 1,919 s each on 32 vCPUs (AMD EPYC).", "RPBE single point of a bulk crystal, in VASP (8 atoms): 470 s on 16 vCPUs (Intel Xeon).", "PBEsol bands with spin–orbit coupling of a wire, in VASP, 2 runs (24 atoms): 2,438 to 3,655 s each on 32 vCPUs (AMD EPYC, Intel Xeon).", "r²SCAN relaxation and then bands of a wire, in VASP (24 atoms): 7,210 s on 32 vCPUs (AMD EPYC).", "PBEsol single point of a wire, in VASP (24 atoms): 248 s on 32 vCPUs (AMD EPYC).", "RPBE single point of a wire, in VASP (24 atoms): 202 s on 32 vCPUs (AMD EPYC)."]}